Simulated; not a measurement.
{"film": "amorphous In–Ga oxide (In:Ga = 2:1)", "defect": "one H in an oxygen vacancy", "method": "Plane-wave PAW DFT in VASP 6.6.1, with the potentials In_d, Ga_d_GW, Zn, O and H, at 450 eV, in a periodic amorphous cell of about 72 metal atoms, made self-consistent at the one k-point (¼, ¼, ¼). Each run begins with a rough one in PBEsol, which in a charged cell gives a BRMIX warning, as it starts from neutral atoms. Every run is a single point at a structure that r²SCAN relaxed in our DFT code, in a cell that a learned potential had quenched. A defect's structure is a minimum from a search about one site. It needn't be the lowest there, nor its charge the stable one. The cell has one defect for about 100 O, and a uniform background cancels any charge. Its O are matched to the perfect film's by the least movement, which also names any vacant site, and a distance from the defect is from the nearest of that site and its H. r²SCAN and LAK are meta-GGAs, and HSE06 is a screened hybrid. A quadrupole coupling, as NMR sees it, is C_Q = eQV_zz/h, where V_zz is the largest principal value in size of the electric field gradient at the nucleus, with the atoms at rest and no spin. η is that tensor's asymmetry, from 0 to 1, and near 1 the sign of C_Q means little. Q is 2.85783 for ²H, −25.58 for ¹⁷O, 772 for ¹¹⁵In, 107 for ⁷¹Ga and 122 for ⁶⁷Zn, in mb (Pyykkö, Mol. Phys. 116, 1328, 2018), the last good to 8%. The cores are frozen, so their polarisation is left out. The atoms described are any H, any hydroxyl's O, the nearest metal to any H on metal and, where electrons are trapped, the nearby metal or pair of metals whose spheres gain most s electrons in r²SCAN. Beside an H, those must also match the metals that hold the electrons in our DFT code. If that leaves no O or no metal, the most changed one is added, which is that within 4 Å whose 1s level the defect moves most, up or down. In, Ga and Zn count as bonded to O within 2.65, 2.35 and 2.5 Å, and to H within 2.45, 2.2 and 2.25, and H to O within 1.3.", "film's_making": "The film is modelled by 8 cubic, periodic and stoichiometric cells of 180 atoms, with no surface and no hydrogen of their own. A learned potential cooled each from a melt, at 10 K/ps from 1,900 to 700 K, at no pressure. r²SCAN relaxed the cells to zero pressure, though a cube keeps a shear stress of about 1 GPa, and aged them: it put a vacancy (neutral, and +2) or a proton at each O, or a hydride beside each metal atom, relaxed, undid that and relaxed again, and kept any form that was over 0.04 eV lower with no O–O or metal–metal bond. A wider search can still find lower ones. A sputtered or ALD film isn't made so, and its structure may differ.", "known_errors": "Against PySCF's r²SCAN with all electrons in 11 small molecules, the gradients at In, Ga and Zn were on average 10 to 12% too small with the usual potentials, and 2 to 4% with semicore ones, which free the next s and p shells. With either they were about 4% too small at O, and 3% too large at H. In four cells of amorphous InGaZnO₄, semicore potentials raised In's by 10%, Ga's by 9% and Zn's by 4%. No value here is corrected for that. In five defects' cells with the usual potentials, a cutoff of 600 eV or four k-points moved an element's in r²SCAN by under 1% on average. No larger cell was tried, and no second code has repeated a film.", "lab_check": "Against seven measured couplings of Zn, Ga and O in crystalline oxides and hydroxides, r²SCAN's median miss was 20%, which misses our bar of 15%, LAK's 20% and HSE06's 18%. r²SCAN's were 20 to 26% too small at three Ga, 43% at the one Zn, and up to 17% too large at three O. With semicore potentials, which we tried afterwards, its median miss was 18%. We found none at In or H, or in a film.", "series": "Quadrupole couplings: single H atoms in oxygen vacancies in amorphous In–Ga oxide (In:Ga = 2:1)", "cell": {"name": "cell 5, site 131", "atoms_with_no_defect": "In48 Ga24 O108", "side_Å": 13.2, "film's_density_g/cm³": 6.44}, "charge": "+1", "hydrogen_is": "H on metal", "metals_about_the_vacant_site_in_the_perfect_film": "In3Ga", "atoms_within_4_Å_of_the_defect_or_described_below,_by_their_numbers_in_this_cell,_xyz_in_Å": "the vacant site: -0.15 0.34 -0.34; H 179: 0.00 0.00 0.00; In 29: -1.35 -0.78 1.06; In 19: 1.33 1.04 1.11; O 88: -0.10 0.63 -2.45; In 43: 1.03 -0.88 -1.71; Ga 59: -0.37 2.20 -1.65; O 125: 0.59 2.73 -0.15; O 139: -0.05 0.09 2.58; O 161: 2.56 0.29 -0.61; O 89: 1.19 -2.46 -0.49; O 164: -2.83 0.62 0.51; O 149: -1.68 -2.48 -0.39; O 72: -0.16 -2.65 1.85; O 87: 2.57 -0.53 2.11; O 144: -1.20 2.54 2.20; O 104: -2.05 2.86 -1.97; Ga 48: -0.17 -3.59 0.23; O 75: -0.39 -2.02 -3.12; O 160: -2.76 -0.56 -2.82; In 31: 1.16 -1.61 3.27; Ga 63: -2.97 2.14 1.77; O 102: -2.91 -1.85 1.98; O 129: 0.52 3.27 -2.96", "nuclei": [{"nucleus": "²H of atom 179", "is": "an H on metal", "neighbours_(and_how_many_O_each_metal_has)": "In at 1.89 Å (5 O), In at 2.02 Å (5 O), In at 2.18 Å (5 O); nearest O at 2.53 and 2.58 Å", "C_Q_MHz": {"r²SCAN": -0.035, "LAK": -0.037, "HSE06": -0.036}, "η": {"r²SCAN": 0.9, "LAK": 0.89, "HSE06": 0.89}}, {"nucleus": "¹⁷O of atom 129", "is": "the most changed O within 4 Å", "neighbours_(and_how_many_O_each_metal_has)": "Ga at 1.88 Å (4 O), Ga at 1.91 Å (4 O), In at 2.30 Å (6 O), In at 2.34 Å (6 O)", "from_the_defect_Å": 3.99, "in_the_perfect_film": "Ga at 1.97 Å (5 O), In at 2.17 Å (6 O), Ga at 2.18 Å (5 O), In at 2.19 Å (7 O)", "moved_from_there_Å": 0.28, "in_the_perfect_film_in_r²SCAN": {"C_Q_MHz": 3.01, "η": 0.72}, "C_Q_MHz": {"r²SCAN": -3.99, "LAK": -3.85, "HSE06": -4.05}, "η": {"r²SCAN": 0.22, "LAK": 0.22, "HSE06": 0.22}}, {"nucleus": "¹¹⁵In of atom 29", "is": "the nearest metal to an H on metal", "neighbours": "O at 2.10, 2.11, 2.17, 2.27 and 2.35 Å; H at 1.89 Å; nearest metal Ga at 3.16 Å", "from_the_defect_Å": 1.89, "in_the_perfect_film": "O at 2.11, 2.11, 2.12, 2.17, 2.25 and 2.39 Å; nearest metal Ga at 3.15 Å", "moved_from_there_Å": 0.12, "in_the_perfect_film_in_r²SCAN": {"C_Q_MHz": -160, "η": 0.84}, "C_Q_MHz": {"r²SCAN": -175, "LAK": -174, "HSE06": -181}, "η": {"r²SCAN": 0.9, "LAK": 0.88, "HSE06": 0.92}}], "other_atoms_within_4_Å": {"columns": "the atom (and its neighbours), its distance from the defect in Å, C_Q in MHz in the perfect film in r²SCAN, the same here in r²SCAN, LAK and HSE06, and η here in r²SCAN", "rows": ["In 19 (5 O and 1 H, was 6 O) 2.02 171 141 140 148 0.86", "O 88 (In2Ga, was In2Ga2) 2.13 1.57 5.43 5.03 5.67 0.50", "In 43 (5 O and 1 H, was 6 O) 2.18 200 -342 -341 -360 0.23", "Ga 59 (4 O, was 5 O) 2.29 19.6 20.5 20.8 21.4 0.21", "O 125 (In3Ga) 2.51 -1.72 3.11 2.92 3.24 0.81", "O 139 (In4) 2.58 -1.12 1.10 1.15 1.06 0.61", "O 161 (In3Ga) 2.65 2.39 2.80 2.62 2.94 0.59", "O 89 (In2Ga) 2.77 4.30 4.44 4.00 4.72 0.10", "O 164 (InGa2) 2.83 5.35 4.73 4.46 4.87 0.29", "O 149 (In3Ga) 3.02 -2.14 -2.04 -1.92 -2.16 0.66", "O 72 (In3Ga) 3.24 2.17 2.03 1.84 2.16 0.85", "O 87 (In4) 3.37 -1.40 -1.70 -1.53 -1.83 0.69", "O 144 (In2Ga) 3.52 5.35 5.10 4.80 5.31 0.16", "O 104 (In2Ga) 3.56 4.92 4.96 4.69 5.14 0.70", "Ga 48 (5 O) 3.60 16.4 17.4 17.4 18.0 0.51", "O 75 (In4) 3.66 -1.80 -2.04 -1.89 -2.15 0.21", "O 160 (In3) 3.72 -5.16 -5.43 -5.02 -5.73 0.84", "In 31 (6 O) 3.82 190 172 169 182 0.89", "Ga 63 (5 O) 3.96 12.9 -13.9 -14.1 -14.4 0.66", "O 102 (In4) 3.98 -1.55 1.57 1.55 1.60 0.84"]}, "run_times": ["r²SCAN ground state, with core levels and field gradients, in VASP, 2 runs (180 atoms): 553 to 672 s each on 16 vCPUs (AMD EPYC, Intel Xeon).", "LAK ground state, with core levels and field gradients, in VASP (180 atoms): 574 s on 16 vCPUs (AMD EPYC).", "HSE06 ground state, with core levels and field gradients, in VASP (180 atoms): 4,332 s on 16 vCPUs (Intel Xeon)."]}